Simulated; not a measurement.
{"film": "amorphous In–Zn oxide (In:Zn = 5:1)", "defect": "an oxygen vacancy", "method": "Plane-wave PAW DFT in VASP 6.6.1, with the potentials In_d, Ga_d_GW, Zn, O and H, at 450 eV, in a periodic amorphous cell of about 72 metal atoms, made self-consistent at the one k-point (¼, ¼, ¼). Each run begins with a rough one in PBEsol, which in a charged cell gives a BRMIX warning, as it starts from neutral atoms. Every run is a single point at a structure that r²SCAN relaxed in our DFT code, in a cell that a learned potential had quenched. A defect's structure is a minimum from a search about one site. It needn't be the lowest there, nor its charge the stable one. The cell has one defect for about 100 O, and a uniform background cancels any charge. Its O are matched to the perfect film's by the least movement, which also names any vacant site, and a distance from the defect is from the nearest of that site and its H. r²SCAN and LAK are meta-GGAs, and HSE06 is a screened hybrid. A shift is a core electron's binding energy, as XPS sees it, less its element's mean in the perfect cell. An initial-state shift has no hole, and is that of the depth of r²SCAN's 1s level, for the metals too. A shift with the hole comes from the cost in total energy of taking an electron from one atom's O 1s, In 3d, Ga 2p or Zn 2p shell and out of the cell, while the valence electrons relax, without spin, and the atoms and the other core electrons are held. That cost less the 1s level's depth is set against its mean over eight O, or two atoms of that metal, drawn at random from the perfect cell, and the difference is added to the initial-state shift. A defect's cell is aligned with the perfect one on the levels of the half of the atoms that lie furthest from the defect. The atoms described are any hydroxyl's O, the nearest metal to any H on metal and, where electrons are trapped, the nearby metal or pair of metals whose spheres gain most s electrons in r²SCAN. Beside an H, those must also match the metals that hold the electrons in our DFT code. If that leaves no O or no metal, the most changed one is added, which is that within 4 Å whose 1s level the defect moves most, up or down. In, Ga and Zn count as bonded to O within 2.65, 2.35 and 2.5 Å, and to H within 2.45, 2.2 and 2.25, and H to O within 1.3.", "film's_making": "The film is modelled by 7 cubic, periodic and stoichiometric cells of 174 atoms, with no surface and no hydrogen of their own. A learned potential cooled each from a melt, at 30 K/ps from 1,900 to 700 K, at no pressure. Most compositions were cooled more slowly, but those like this one then tend to crystallise. 1 more of this film's cells was dropped for beginning to crystallise. r²SCAN relaxed the cells to zero pressure, though a cube keeps a shear stress of about 1 GPa, and aged them: it put a vacancy (neutral, and +2) or a proton at each O, or a hydride beside each metal atom, relaxed, undid that and relaxed again, and kept any form that was over 0.04 eV lower with no O–O or metal–metal bond. A wider search can still find lower ones. A sputtered or ALD film isn't made so, and its structure may differ.", "known_errors": "An initial-state shift can have the wrong sign beside a defect: in our first 450 or so defects, r²SCAN's hole added 0.4 to 1.0 eV at a hydroxyl, and took 0.3 to 1.0 eV from a metal with trapped electrons, 0.2 ± 0.1 from a hydride's metal and 0.1 ± 0.2 from an O beside a vacancy. Beside a charged defect that was alone, with no free carriers, the shifts would be roughly 0.2 eV higher for each positive charge and lower for each negative one, which can be 100% of them, and that isn't added. The few drawn atoms leave the zero of the shifts with a hole unsure by about 0.04 eV, or 8% of a shift of 0.5 eV. In five defects' cells, a cutoff of 600 eV or four k-points moved r²SCAN's shifts by at most 0.01 eV, or 2% of their mean size. Between gases, such shifts were within about 5% of those of PySCF with all electrons, though each metal had only two or three gases. No larger cell was tried, and no second code has repeated a film.", "lab_check": "Against hydroxyls' measured O 1s shifts in eight crystalline hydroxides and oxyhydroxides, r²SCAN's were 14% (0.16 eV) off on average, mostly too small, which passes our bar of 25%. LAK's and HSE06's were 12% off. In amorphous InGaZnO₄, ZnGa₂O₄ and ZnAl₂O₄, seven separations of O 1s from a metal's line, less the same in that metal's own oxide, were 92% (0.23 eV) off in r²SCAN, which misses that bar, though the sources themselves scatter by 0.1 to 0.3 eV. The shifts of metal–metal bonds in GaSe and InSe had the right sign and were 33% too small, but are too few for a test. No shift at a vacancy or a hydride was checked.", "series": "XPS shifts: oxygen vacancies in amorphous In–Zn oxide (In:Zn = 5:1)", "cell": {"name": "cell 6, site 158", "atoms_with_no_defect": "In60 Zn12 O102", "side_Å": 13.24, "film's_density_g/cm³": 6.63}, "charge": "+2", "metals_about_the_vacant_site_in_the_perfect_film": "InZn2", "atoms_within_4_Å_of_the_defect_or_described_below,_by_their_numbers_in_this_cell,_xyz_in_Å": "the vacant site: 0.00 0.00 0.00; In 15: -0.19 1.50 1.57; Zn 62: -0.92 0.24 -2.08; Zn 61: 1.03 -2.16 0.68; O 129: 0.33 2.72 -0.02; O 131: 0.74 1.09 -2.47; O 130: 1.74 -2.02 -1.14; O 148: -1.81 -1.42 -1.92; O 114: -0.70 -2.66 1.21; O 125: -0.47 0.01 3.01; O 83: -2.14 1.68 -1.59; O 75: 1.97 1.63 1.89; In 54: 2.26 -0.41 -2.26; O 149: 3.18 0.61 -0.53; O 104: -2.31 1.89 1.74; O 166: 2.71 -1.71 1.49; In 30: 2.59 2.61 -0.10; In 56: -1.93 -3.16 -0.48; O 139: -3.74 -0.08 -0.08; In 49: 3.42 0.17 1.76; In 25: -0.89 3.49 -1.50", "atoms": [{"line": "O 1s of atom 129", "is": "the most changed O within 4 Å", "neighbours_(and_how_many_O_each_metal_has)": "In at 2.07 Å (5 O), In at 2.07 Å (6 O), In at 2.26 Å (6 O), In at 2.48 Å (6 O)", "from_the_defect_Å": 2.74, "in_the_perfect_film": "In at 2.08 Å (6 O), In at 2.09 Å (5 O), In at 2.12 Å (6 O), In at 2.53 Å (7 O)", "moved_from_there_Å": 0.6, "initial-state_shift_in_r²SCAN_eV": 0.33, "of_which_the_change_from_the_perfect_film_eV": 0.47, "shift_with_the_hole_eV": {"r²SCAN": 0.26, "LAK": 0.26, "HSE06": 0.28}}, {"line": "Zn 2p of atom 61", "is": "the most changed metal within 4 Å", "neighbours": "O at 1.87, 1.92, 1.96 and 2.21 Å; nearest metal Zn at 2.60 Å", "from_the_defect_Å": 2.49, "in_the_perfect_film": "O at 1.91, 1.91, 1.97 and 2.01 Å; nearest metal Zn at 2.73 Å", "moved_from_there_Å": 0.57, "initial-state_shift_in_r²SCAN_eV": 0.55, "of_which_the_change_from_the_perfect_film_eV": 0.98, "shift_with_the_hole_eV": {"r²SCAN": 0.44, "LAK": 0.42, "HSE06": 0.45}}], "other_atoms_within_4_Å": {"columns": "the atom (and its neighbours), its distance from the defect in Å, its initial-state shift in r²SCAN, and the change in that from the perfect film, in eV", "rows": ["In 15 (5 O, was 6 O) 2.18 0.60 0.86", "Zn 62 (4 O) 2.29 0.49 0.46", "O 131 (In3Zn, was In4) 2.80 -0.21 -0.03", "O 130 (In2Zn2) 2.90 -0.06 0.20", "O 148 (In3Zn) 3.00 0.39 0.10", "O 114 (In3Zn) 3.00 0.60 0.44", "O 125 (In3, was In4) 3.05 0.48 0.19", "O 83 (In3Zn) 3.15 0.12 0.00", "O 75 (In4) 3.18 0.50 0.18", "In 54 (6 O) 3.23 -0.19 -0.37", "O 149 (In4) 3.28 0.15 0.18", "O 104 (In4) 3.45 0.52 0.41", "O 166 (InZn3) 3.53 0.16 0.14", "In 30 (6 O, was 7 O) 3.68 0.20 -0.04", "In 56 (6 O) 3.73 0.20 0.11", "O 139 (In3, was In3Zn) 3.74 0.06 -0.31", "In 49 (5 O) 3.85 0.18 0.16", "In 25 (6 O) 3.90 -0.17 0.04"]}, "initial-state_shifts_in_r²SCAN_of_the_cell's_101_O": {"mean_change_from_the_perfect_film_of_the_12_within_4_Å_eV": 0.16, "greatest_eV": {"here": 0.66, "at_the_same_sites_in_the_perfect_film": 0.65}, "number_over_+0.8_eV": {"here": 0, "at_the_same_sites_in_the_perfect_film": 0}}, "rough_addition_to_the_shifts_beside_the_defect_if_it_were_alone,_with_no_background_or_free_carriers,_as_a_point_charge_in_the_film's_calculated_static_permittivity_eV": 0.33, "mean_seconds_for_one_hole_on_16_vCPUs,_with_the_last_two_starting_from_r²SCAN's_orbitals": {"the start in PBEsol": 234, "r²SCAN": 302, "LAK": 440, "HSE06": 2160}, "run_times": ["r²SCAN ground state, with core levels and field gradients, in VASP, 2 runs (173 to 174 atoms): 397 to 717 s each on 16 vCPUs (AMD EPYC).", "single points with a core hole in r²SCAN, then LAK, then HSE06, in VASP, 2 runs (173 atoms): 3,065 to 3,212 s each on 16 vCPUs (Intel Xeon).", "LAK ground state, with core levels and field gradients, in VASP (173 atoms): 1,330 s on 16 vCPUs (AMD EPYC).", "HSE06 ground state, with core levels and field gradients, in VASP (173 atoms): 2,236 s on 16 vCPUs (AMD EPYC)."]}